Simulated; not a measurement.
{"formula": "Sr2Rh3IrSb4", "space_group": "P-4m2", "property": "plasma frequency and Fermi velocity", "method": {"name": "r²SCAN", "program": "The DFT code and BoltzTraP2 26.3.1", "known_error": "In our tests on 28 metals, its plasma frequencies missed the measured ones by 13% in the median and were mostly too high, most of all in the magnets Fe and FeSn, at 1.7 and 2.6 times the measured."}, "notes": ["BoltzTraP2 interpolated the bands from 795 irreducible k-points. The sums over the Fermi surface are at 300 K, without spin–orbit coupling. The plasma frequency is Drude's, unscreened. All electrons are taken to have one mean free path λ, which isn't calculated. Correlations that make electrons heavier are left out.", "These are the figures of the magnetic order that is given, and can change much with that order.", "The remaining notes are on the crystal's structure and ground state.", "The magnetic orders were compared without spin–orbit coupling, which is strong on Rh, and can change which is lowest."], "caution": "The crystal's structure or ground state is in some doubt; see the notes after the results.", "structure": {"cell": {"a": 4.559, "c": 10.622}, "sites": [["Sr", "2g", 0, 0.5, 0.249], ["Rh", "1a", 0, 0, 0], ["Rh", "2g", 0, 0.5, 0.623], ["Ir", "1b", 0.5, 0.5, 0], ["Sb", "1c", 0.5, 0.5, 0.5], ["Sb", "1d", 0, 0, 0.5], ["Sb", "2g", 0, 0.5, 0.8708]], "relaxed_in": "r²SCAN", "starting_structure": "a calculated one from the Alexandria database"}, "values": {"plasma_frequency_eV": 3.82, "rms_fermi_velocity_1e5_m_per_s": 5.11, "resistivity_times_mean_free_path_1e-16_ohm_m2": 18.3, "lowest_plasma_frequency_eV": 2.26, "highest_plasma_frequency_eV": 4.4, "resistivity_times_mean_free_path_along_best_axis_1e-16_ohm_m2": 13.5, "resistivity_times_mean_free_path_along_worst_axis_1e-16_ohm_m2": 63.3}, "ground_state": {"method": "r²SCAN", "program": "dft", "energy_above_hull_meV_per_atom": 12, "magnetic_order": "antiferromagnetic", "kind_of_order_is_decided_in_this_method": false}, "notes_on_the_results": {"notes": ["The plasma frequency is 4.40 eV in the ab plane and 2.26 along c, with a root mean square of 3.82. On their own k-mesh, these sums have 0.47 states per eV and atom at the Fermi level.", "The resistivity times λ is 13.5 × 10⁻¹⁶ Ω m² in the ab plane and 63.3 along c, with a harmonic mean of 18.3.", "The remaining notes are on the crystal's structure and ground state.", "The magnetic order is undecided, since the lowest states are too close to rank with confidence. DFT often gives a metal weak moments that the real one lacks, so this one's may not be real."]}, "run_times": {"this_property": ["r²SCAN single point with band energies, 11 runs (20 atoms, 256 k-points, spin-polarised): from 63 s (bands at 30 k-points) to 6.0 min (bands at 320 k-points) on 16 vCPUs (AMD EPYC), summing to 40 min.", "BoltzTraP2, band interpolation and Boltzmann transport, 5 runs (20 atoms, 28 bands): from 6 s (30 irreducible k-points) to 13 s (795 irreducible k-points) on 4 vCPUs (AMD EPYC), summing to 39 s.", "Together these used 11 vCPU-hours."]}}